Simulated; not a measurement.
{"formula": "NaBeInBr4", "space_group": "P2_1/m", "property": "spin–orbit splittings at the band edges", "method": {"name": "r²SCAN with spin–orbit coupling", "program": "dft", "known_error": "In our tests on 11 semiconductors with no atom heavier than tellurium, r²SCAN's split-off energies were typically 5% under the measured ones (in Carrier and Wei, arXiv:cond-mat/0403409), while its gaps are usually too narrow, and its spin splittings have had only one test against measurement (Sakano et al., arXiv:1205.3005)."}, "notes": ["The bands, and so the gap, were made self-consistent with spin–orbit coupling, with no atom moved.", "The crystal has an inversion, which with time reversal keeps every level twofold, so no band's spins are split.", "Coordinates of k are in the reciprocal axes of the conventional cell.", "The remaining notes are on the crystal's structure and ground state.", "The gap of a halide in r²SCAN+rVV10 is typically 25 to 35% too narrow, by our tests."], "structure": {"cell": {"a": 6.68, "b": 7.064, "c": 8.71, "beta": 108.71}, "sites": [["Na", "2e", 0.2316, 0.25, 0.0559], ["Be", "2e", 0.7901, 0.25, 0.1884], ["In", "2e", 0.259, 0.25, 0.5736], ["Br", "2e", 0.5902, 0.25, 0.9356], ["Br", "2e", 0.607, 0.25, 0.356], ["Br", "4f", -0.001, 0.5033, 0.7665]], "relaxed_in": "r²SCAN+rVV10", "starting_structure": "a calculated one from the Alexandria database"}, "values": {"r²SCAN_gap_without_the_coupling_eV": 3.53, "r²SCAN_gap_with_the_coupling_eV": 3.49, "valence_top_at": "near k = (0, 0.33, 0.5)", "conduction_bottom_at": "Γ", "valence_spin_splitting_meV": 0, "valence_spin_splitting_coefficient_α_eV_Å": 0, "conduction_spin_splitting_meV": 0, "conduction_spin_splitting_coefficient_α_eV_Å": 0}, "ground_state": {"method": "r²SCAN+rVV10", "program": "dft", "energy_above_hull_meV_per_atom": 11, "magnetic_order": "none"}, "notes_on_the_results": {"notes": ["Without the coupling, neither edge is a threefold level that lies clear of the other bands, so no split-off energy is given."]}, "run_times": {"this_property": ["r²SCAN single point, 2 runs (14 atoms): 9 s (24 k-points) and 16 s (96 k-points) on 4 vCPUs (Intel Xeon).", "r²SCAN single point with band energies, 2 runs (14 atoms, 24 k-points): 8 s (bands at 85 k-points) and 15 s (bands at 59 k-points) on 16 vCPUs.", "r²SCAN single point with band energies (14 atoms, 24 k-points, bands at 34 k-points): 20 s on 4 vCPUs (Intel Xeon).", "r²SCAN+SOC single point with band energies (14 atoms, 24 k-points, with a search for the band edges over many further k-points): 6 s on 16 vCPUs (AMD EPYC).", "Together these used 11 vCPU-minutes."]}}